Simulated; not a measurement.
{"film": "amorphous In–Ga–Zn oxide (In:Ga:Zn = 1:1:2)", "defect": "two H in an oxygen vacancy", "method": "Plane-wave PAW DFT in VASP 6.6.1, with the potentials In_d, Ga_d_GW, Zn, O and H, at 450 eV, in a periodic amorphous cell of about 72 metal atoms, made self-consistent at the one k-point (¼, ¼, ¼). Each run begins with a rough one in PBEsol, which in a charged cell gives a BRMIX warning, as it starts from neutral atoms. Every run is a single point at a structure that r²SCAN relaxed in our DFT code, in a cell that a learned potential had quenched. A defect's structure is a minimum from a search about one site. It needn't be the lowest there, nor its charge the stable one. The cell has one defect for about 100 O, and a uniform background cancels any charge. Its O are matched to the perfect film's by the least movement, which also names any vacant site, and a distance from the defect is from the nearest of that site and its H. r²SCAN and LAK are meta-GGAs, and HSE06 is a screened hybrid. A quadrupole coupling, as NMR sees it, is C_Q = eQV_zz/h, where V_zz is the largest principal value in size of the electric field gradient at the nucleus, with the atoms at rest and no spin. η is that tensor's asymmetry, from 0 to 1, and near 1 the sign of C_Q means little. Q is 2.85783 for ²H, −25.58 for ¹⁷O, 772 for ¹¹⁵In, 107 for ⁷¹Ga and 122 for ⁶⁷Zn, in mb (Pyykkö, Mol. Phys. 116, 1328, 2018), the last good to 8%. The cores are frozen, so their polarisation is left out. The atoms described are any H, any hydroxyl's O, the nearest metal to any H on metal and, where electrons are trapped, the nearby metal or pair of metals whose spheres gain most s electrons in r²SCAN. Beside an H, those must also match the metals that hold the electrons in our DFT code. If that leaves no O or no metal, the most changed one is added, which is that within 4 Å whose 1s level the defect moves most, up or down. In, Ga and Zn count as bonded to O within 2.65, 2.35 and 2.5 Å, and to H within 2.45, 2.2 and 2.25, and H to O within 1.3.", "film's_making": "The film is modelled by 8 cubic, periodic and stoichiometric cells of 162 atoms, with no surface and no hydrogen of their own. A learned potential cooled each from a melt, at 30 K/ps from 1,900 to 700 K, at no pressure. Most compositions were cooled more slowly, but those like this one then tend to crystallise. r²SCAN relaxed the cells to zero pressure, though a cube keeps a shear stress of about 1 GPa, and aged them: it put a vacancy (neutral, and +2) or a proton at each O, or a hydride beside each metal atom, relaxed, undid that and relaxed again, and kept any form that was over 0.04 eV lower with no O–O or metal–metal bond. A wider search can still find lower ones. A sputtered or ALD film isn't made so, and its structure may differ.", "known_errors": "Against PySCF's r²SCAN with all electrons in 11 small molecules, the gradients at In, Ga and Zn were on average 10 to 12% too small with the usual potentials, and 2 to 4% with semicore ones, which free the next s and p shells. With either they were about 4% too small at O, and 3% too large at H. In four cells of amorphous InGaZnO₄, semicore potentials raised In's by 10%, Ga's by 9% and Zn's by 4%. No value here is corrected for that. In five defects' cells with the usual potentials, a cutoff of 600 eV or four k-points moved an element's in r²SCAN by under 1% on average. No larger cell was tried, and no second code has repeated a film.", "lab_check": "Against seven measured couplings of Zn, Ga and O in crystalline oxides and hydroxides, r²SCAN's median miss was 20%, which misses our bar of 15%, LAK's 20% and HSE06's 18%. r²SCAN's were 20 to 26% too small at three Ga, 43% at the one Zn, and up to 17% too large at three O. With semicore potentials, which we tried afterwards, its median miss was 18%. We found none at In or H, or in a film.", "series": "Quadrupole couplings: pairs of H in oxygen vacancies in amorphous In–Ga–Zn oxide (In:Ga:Zn = 1:1:2)", "cell": {"name": "cell 6, site 116", "atoms_with_no_defect": "In18 Ga18 Zn36 O90", "side_Å": 12.8, "film's_density_g/cm³": 5.67}, "charge": "+2", "hydrogen_is": "one H on metal and a hydroxyl", "metals_about_the_vacant_site_in_the_perfect_film": "InZn3", "atoms_within_4_Å_of_the_defect_or_described_below,_by_their_numbers_in_this_cell,_xyz_in_Å": "the vacant site: 0.16 0.39 -0.26; H 161: 0.00 0.00 0.00; H 162: -2.56 2.66 1.90; O 91: -2.53 1.82 1.36; O 95: -2.51 4.16 2.71; Zn 38: 1.33 -0.72 0.88; In 6: -1.41 -0.95 -0.85; Zn 62: -0.61 1.42 1.25; Zn 65: 1.01 2.22 -1.58; Zn 67: -2.93 2.25 -0.51; O 82: 0.05 2.85 0.11; O 86: 0.33 0.36 2.52; Zn 63: -4.26 4.60 1.98; O 118: -2.03 0.90 -1.67; Ga 25: -2.21 3.82 4.43; O 115: 2.66 0.59 1.08; O 153: -0.19 -1.82 -2.27; In 14: -4.22 0.19 2.01; O 154: 1.34 -2.52 1.09; O 127: 0.80 1.05 -3.21; O 109: -5.53 1.84 1.61; O 142: -2.90 -0.98 0.67; Zn 61: -1.36 5.66 1.93; O 139: -4.91 4.38 0.25; O 126: -0.44 3.21 4.50; O 146: -5.28 4.06 3.60; O 140: -2.84 -0.43 3.58; O 104: -1.70 5.61 0.07; Zn 47: 1.08 -0.80 -3.52; O 110: -2.66 2.27 5.48; Ga 24: 2.08 1.11 2.75; Zn 71: -1.17 4.21 -1.08; O 135: 2.93 2.53 -1.48; In 15: -1.24 1.57 -3.54; O 157: -4.62 1.53 -1.06; Zn 39: -3.59 0.71 4.96; Ga 26: -6.08 2.41 3.28; O 133: -0.30 3.43 -2.59; Zn 55: 3.88 1.38 -0.12; Zn 53: 1.03 3.97 1.32; O 150: -5.27 0.95 4.04; O 137: -3.11 3.79 -1.80; O 138: -1.49 -2.69 2.53; In 4: -0.75 -1.14 3.74", "nuclei": [{"nucleus": "²H of atom 161", "is": "an H on metal", "neighbours_(and_how_many_O_each_metal_has)": "Zn at 1.75 Å (3 O), In at 1.90 Å (4 O), Zn at 1.98 Å (3 O); nearest O at 2.57 and 2.78 Å", "C_Q_MHz": {"r²SCAN": 0.041, "LAK": 0.043, "HSE06": 0.042}, "η": {"r²SCAN": 0.72, "LAK": 0.72, "HSE06": 0.74}}, {"nucleus": "²H of atom 162", "is": "a hydroxyl's H", "neighbours_(and_how_many_O_each_metal_has)": "nearest O at 0.997 and 1.70 Å; its O has Zn at 1.96 Å (3 O), Zn at 1.96 Å (4 O), In at 2.44 Å (6 O)", "C_Q_MHz": {"r²SCAN": 0.202, "LAK": 0.201, "HSE06": 0.202}, "η": {"r²SCAN": 0.02, "LAK": 0.02, "HSE06": 0.02}}, {"nucleus": "¹⁷O of atom 91", "is": "a hydroxyl's O", "neighbours_(and_how_many_O_each_metal_has)": "Zn at 1.96 Å (3 O), Zn at 1.96 Å (4 O), In at 2.44 Å (6 O); H at 0.997 Å", "from_the_defect_Å": 1.0, "in_the_perfect_film": "Zn at 1.91 Å (4 O), Zn at 1.96 Å (4 O), In at 2.20 Å (6 O), Zn at 2.25 Å (5 O)", "moved_from_there_Å": 0.21, "in_the_perfect_film_in_r²SCAN": {"C_Q_MHz": 2.84, "η": 0.49}, "C_Q_MHz": {"r²SCAN": -3.98, "LAK": -4.22, "HSE06": -4.08}, "η": {"r²SCAN": 0.13, "LAK": 0.13, "HSE06": 0.12}}, {"nucleus": "⁶⁷Zn of atom 38", "is": "the nearest metal to an H on metal", "neighbours": "O at 1.81, 1.89 and 2.21 Å; H at 1.75 Å; nearest metal Ga at 2.73 Å", "from_the_defect_Å": 1.75, "in_the_perfect_film": "O at 1.83, 1.92, 1.93 and 2.30 Å; nearest metal Ga at 2.73 Å", "moved_from_there_Å": 0.1, "in_the_perfect_film_in_r²SCAN": {"C_Q_MHz": 42.0, "η": 0.51}, "C_Q_MHz": {"r²SCAN": -38.2, "LAK": -38.3, "HSE06": -40.2}, "η": {"r²SCAN": 0.74, "LAK": 0.78, "HSE06": 0.72}}], "other_atoms_within_4_Å": {"columns": "the atom (and its neighbours), its distance from the defect in Å, C_Q in MHz in the perfect film in r²SCAN, the same here in r²SCAN, LAK and HSE06, and η here in r²SCAN", "rows": ["O 95 (GaZn2) 1.70 6.13 -4.82 -4.65 -4.96 0.43", "In 6 (4 O and 1 H, was 5 O) 1.90 221 192 192 203 0.64", "Zn 62 (3 O and 1 H, was 4 O) 1.98 25.9 38.5 39.0 38.8 0.53", "Zn 65 (4 O, was 5 O) 2.41 -9.7 27.4 28.1 27.7 0.11", "Zn 67 (4 O) 2.47 -18.4 -10.9 -11.0 -11.5 0.43", "O 82 (Zn4) 2.49 -1.88 1.71 1.60 1.79 0.71", "O 86 (InGaZn2) 2.57 4.06 3.51 3.31 3.60 0.38", "Zn 63 (4 O, was 5 O) 2.58 -23.1 -26.0 -26.2 -27.1 0.84", "O 118 (In2Zn2) 2.65 2.05 2.62 2.43 2.79 0.60", "Ga 25 (4 O) 2.81 -33.4 -28.0 -28.0 -29.4 0.64", "O 115 (GaZn2) 2.85 4.81 5.39 5.02 5.56 0.33", "O 153 (In2Zn2) 2.92 -3.23 -3.33 -3.04 -3.59 0.69", "In 14 (6 O) 2.98 192 -164 -162 -173 0.98", "O 154 (InZn2) 3.06 4.94 4.87 4.41 5.11 0.57", "O 127 (InZn3) 3.09 -1.23 1.63 1.58 1.70 0.53", "O 109 (In2Ga, was In2GaZn) 3.10 3.31 5.20 4.79 5.49 0.41", "O 142 (In2Ga) 3.13 5.83 6.14 5.82 6.39 0.36", "Zn 61 (4 O) 3.22 -17.2 -18.5 -18.8 -19.2 0.49", "O 139 (InGaZn) 3.35 5.00 5.47 5.13 5.68 0.12", "O 126 (InGa2) 3.40 4.07 3.99 3.72 4.18 0.36", "O 146 (Ga2Zn) 3.50 -4.05 -3.88 -3.64 -4.06 0.36", "O 140 (In2Zn2) 3.53 -2.34 -2.53 -2.33 -2.78 0.43", "O 104 (GaZn2) 3.57 4.70 4.77 4.58 4.88 0.40", "Zn 47 (4 O) 3.59 -26.3 -25.4 -25.7 -26.5 0.56", "O 110 (Ga2Zn2) 3.61 2.17 2.04 1.98 2.13 0.70", "Ga 24 (4 O) 3.62 -13.0 -18.0 -17.8 -18.6 0.90", "Zn 71 (4 O) 3.63 34.1 -36.4 -36.8 -38.1 0.73", "O 135 (In2Zn2) 3.71 -3.50 -3.24 -3.11 -3.35 0.50", "In 15 (6 O) 3.75 -267 -276 -273 -290 0.82", "O 157 (In2Zn2) 3.78 2.09 1.85 1.75 1.92 0.89", "Zn 39 (4 O) 3.78 -11.9 -12.3 -12.6 -12.8 0.58", "Ga 26 (4 O) 3.80 14.5 -14.6 -14.5 -15.1 0.68", "O 133 (InGaZn2) 3.85 2.43 2.22 2.07 2.32 0.68", "Zn 55 (4 O) 3.85 25.9 25.4 25.9 25.8 0.67", "Zn 53 (4 O) 3.86 -26.5 -21.5 -21.9 -22.7 0.25", "O 150 (InGaZn2) 3.86 -2.88 -2.68 -2.46 -2.83 0.77", "O 137 (InGaZn2) 3.91 4.32 4.19 3.95 4.34 0.58", "O 138 (In2Ga) 3.98 5.10 4.90 4.55 5.16 0.80", "In 4 (6 O) 3.98 -118 -111 -110 -117 0.32"]}, "run_times": ["r²SCAN ground state, with core levels and field gradients, in VASP, 2 runs (162 to 163 atoms): 575 to 777 s each on 16 vCPUs (AMD EPYC).", "LAK ground state, with core levels and field gradients, in VASP (163 atoms): 687 s on 16 vCPUs (Intel Xeon).", "HSE06 ground state, with core levels and field gradients, in VASP (163 atoms): 2,277 s on 16 vCPUs (Intel Xeon)."]}